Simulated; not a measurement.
{"formula": "SrCa8Rh2", "space_group": "C2/m", "property": "Bader charges", "method": {"name": "r²SCAN, with Bader's analysis of the density", "program": "our DFT code", "known_error": "In our tests on over 100 crystals, our DFT code's and VASP's mean charges of an element differed by 0.01 e in the median, and by about 0.3 e at most, in perchlorates, where our DFT code's match a calculation with all the electrons."}, "notes": ["Sites are numbered by element in the order of the structure's list, and are given only where an element's atoms differ by 0.05 e or more.", "A Bader charge is not an oxidation state: in a salt it's usually smaller, and in an alloy it also counts how the atoms share the space.", "Our own script averages the atoms' charges, and gives any maximum of the density on a bond between two like atoms of a non-metal or metalloid to those atoms.", "Electrons between the atoms, as in an electride, count as an atom's unless the density has a maximum there."], "structure": {"cell": {"a": 17.196, "b": 7.296, "c": 6.464, "beta": 95.43}, "sites": [["Sr", "2a", 0, 0, 0], ["Ca", "4i", 0.2176, 0, 0.9013], ["Ca", "4i", 0.4184, 0, 0.1705], ["Ca", "8j", 0.1463, 0.2473, 0.4014], ["Rh", "4i", 0.2718, 0, 0.3287]], "relaxed_in": "r²SCAN", "starting_structure": "a calculated one from the Alexandria database"}, "values": {"mean_charges_e": {"Sr": 0.14, "Ca": 0.81, "Rh": -3.33}, "charges_of_unlike_sites_e": {"Ca1": 1.07, "Ca2": 0.23, "Ca3": 0.98}, "mean_basin_volumes_Å3": {"Sr": 51.4, "Ca": 28.4, "Rh": 62.4}}, "ground_state": {"method": "r²SCAN", "program": "our DFT code", "energy_above_hull_meV_per_atom": 96, "magnetic_order": "none"}, "run_times": {"this_property": ["Our DFT code, r²SCAN single point with Bader charges (11 atoms, 240 k-points): 12 s on 16 vCPUs (AMD EPYC)."]}}